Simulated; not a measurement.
{"formula": "La3ZnAlSe7", "space_group": "P6_3", "property": "electric field gradients and quadrupole couplings", "method": {"name": "r²SCAN+rVV10", "program": "dft", "known_error": "In our tests on 74 crystals, 83 quadrupole couplings of various elements lay typically 10% from the measured ones, and within 25% four times in five, though small ones can be far off."}, "notes": ["The gradients are for atoms at rest. Vzz is the tensor's principal value of largest size. A coupling is the size of eQVzz/h, for the isotope's tabulated quadrupole moment Q (Stone, IAEA, INDC(NDS)-0833, 2021). A site's number counts its element's sites in the structure's order.", "The remaining notes are on the crystal's structure and ground state.", "The gap in r²SCAN+rVV10 is typically 20 to 30% too narrow, by our tests."], "caution": "Some of these results are doubtful; see the notes after them.", "structure": {"cell": {"a": 10.617, "c": 6.369}, "sites": [["La", "6c", 0.1443, 0.3745, 0], ["Zn", "2a", 0, 0, 0.0654], ["Al", "2b", "1/3", "2/3", 0.4145], ["Se", "2b", "1/3", "2/3", 0.7841], ["Se", "6c", 0.0959, 0.5754, 0.27], ["Se", "6c", 0.0995, 0.2544, 0.5329]], "relaxed_in": "r²SCAN+rVV10", "starting_structure": "a guess, made by putting other elements into another crystal's structure, and relaxing or resizing it with learned potentials"}, "values": {"sites": {"La": {"Vzz_1e21_V_per_m2": 7.48, "asymmetry": 0.88, "isotope": "139La", "quadrupole_coupling_size_MHz": 37.2, "highest_NQR_line_MHz": 7.32}, "Zn": {"Vzz_1e21_V_per_m2": 14.8, "asymmetry": 0.0, "isotope": "67Zn", "quadrupole_coupling_size_MHz": 43.7, "highest_NQR_line_MHz": 13.1}, "Al": {"Vzz_1e21_V_per_m2": -0.142, "asymmetry": 0.0, "Vzz_axis": "along c (towards a neighbouring Se)", "isotope": "27Al", "quadrupole_coupling_size_MHz": 0.504, "highest_NQR_line_MHz": 0.151}, "Se1": {"Vzz_1e21_V_per_m2": 9.69, "asymmetry": 0.0}, "Se2": {"Vzz_1e21_V_per_m2": 10.4, "asymmetry": 0.09}, "Se3": {"Vzz_1e21_V_per_m2": 13.6, "asymmetry": 0.39}}}, "ground_state": {"method": "r²SCAN+rVV10", "program": "dft", "energy_above_hull_meV_per_atom": 1, "magnetic_order": "none"}, "notes_on_the_results": {"notes": ["By Löwdin's projections, Al's p orbital along the axis of Vzz holds 0.58 electrons, and the two across it 0.57 each on average. These counts move charge from anions to cations, so they compare only between sites with like neighbours, and to about 0.03 electron. In our tests an imbalance of under 0.2 electron followed the gradient poorly.", "Where the asymmetry is near 1, Vzz's sign and axis say little."]}, "run_times": {"this_property": ["r²SCAN+rVV10 single point with electric field gradients (24 atoms, 96 k-points): 33 s on 16 vCPUs (AMD EPYC).", "r²SCAN+rVV10 single point (24 atoms, 96 k-points): 39 s on 16 vCPUs (AMD EPYC).", "Together these used 19 vCPU-minutes."]}}